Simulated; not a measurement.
{"material": "Cmc2₁ MoP₂(010) on I4₁md NbP(101)", "family": "joints between two conductors", "design": {"substrate": "NbP", "film": "MoP2", "fit": 1}, "method": "One abrupt interface between two stoichiometric slabs in vacuum, at 0 K, with the film strained to the substrate. Indices are on the axes of each space group's standard setting. Each crystal was relaxed beforehand in r²SCAN+rVV10 in VASP. The learned potential PET-MAD ranked its faces and endings, and with D3 chose the arrangement, and but for magnetic metals and some other magnets set the film's thinning and inner displacements and each slab's far face, which DFT holds as they are. r²SCAN+rVV10 in our DFT code (PAW, 480 eV, dipole correction) relaxed up to 6 Å on each side of the interface, and the same atoms of each slab alone, for up to three pairs of endings. The values are those of the pair with the highest work of separation less the cost of its two cuts, which is the potential's less what the bare slabs gain in DFT.", "check_against_measurements": {"summary": "The works were compared with published values for 30 pairs. The 6 pairs of solid elements, whose values rest on estimated surface energies, were 0.27 J/m² off (root mean square), but the 24 of a metal on a carbide, nitride or boride, mostly measured as liquid drops and then raised by 28% (the median by which the solid metals' calculated surface energies exceed their liquids' measured surface tensions), were 1.3 J/m² too high on average, and their differences hardly beat predicting none (1.15 against 1.26 J/m²). The work functions of 41 faces, nearly all of elements, were 0.31 eV off, and 0.11 eV too low on average. Works between other compounds, and the distance, are unchecked. About a fifth of the library was added after this comparison: most of its magnets, ordered alloys and semimetals, every crystal of over 24 atoms, and those with Pr, Nd or a noble gas.", "properties": {"work of separation": {"bar": "missed, with an error in a change of 1.18 J/m², against a bar of 0.45 and 1.44 for predicting no change", "least_change_taken_as_resolved": "1.45 J/m²"}, "contact potential": {"bar": "missed, with an error in a change of 0.41 eV, against a bar of 0.30 and 0.82 for predicting no change", "least_change_taken_as_resolved": "0.45 eV"}}}, "warnings": ["Nothing tests how far the two crystals would react in time, or whether this interface could be grown. Other faces, endings or oxygen contents can give very different values."], "substrate": {"formula": "NbP", "space_group": "I4_1md", "lattice_lengths_A": [3.334, 3.334, 11.399], "face": "(101)", "cells_in_the_ending": 1, "outer_planes_before_relaxing": "P, Nb at 0.5 Å, Nb at 1.3 Å, P at 2.4 Å", "on_the_relaxed_bare_face": "each element's outermost atom lies at a depth of 0.0 Å for P and 0.5 Å for Nb", "bare_work_function_eV": 4.5}, "film": {"formula": "MoP2", "space_group": "Cmc2_1", "lattice_lengths_A": [3.156, 11.183, 4.99], "face": "(010)", "cells_in_the_ending": 1, "outer_planes_before_relaxing": "P, MoP at 1.3 Å", "on_the_relaxed_bare_face": "each element's outermost atom lies at a depth of 0.0 Å for P and 1.4 Å for Mo", "note": "The lattice lengths are the unstrained crystal's, and the bare levels the strained film's.", "bare_work_function_eV": 5.01}, "fit": "4 cells of MoP₂(010) on 3 of NbP(101), with [100] along [1-1-1], in 59.4 Å² and 120 atoms; the film is strained by −0.9% and −4.9% in the plane and +1.4% along its normal", "values": {"work_of_separation_J_per_m2": 1.95, "shortest_distance_across_A": 2.09, "contact_potential_eV": 0.51}, "standard_errors": {}, "definitions": {"work_of_separation_J_per_m2": "The energy to part the interface into two relaxed slabs, with the film still strained.", "shortest_distance_across_A": "The shortest distance between an atom of the substrate and one of the film.", "contact_potential_eV": "The film's work function less the substrate's, on the bare faces that join."}, "search": ["the learned potential PET-MAD, with D3's dispersion, relaxed 32 placings of 2 pairs of endings, and has a work of separation of 2.27 J/m² for this one", "NbP ends, before relaxing and in one cell of its face, in P, Nb at 0.5 Å, Nb at 1.3 Å, P at 2.4 Å", "MoP₂ ends, before relaxing and in one cell of its face, in P, MoP at 1.3 Å"], "other_endings": ["in the same DFT with NbP ending in P, P at 0.8 Å, Nb at 1.3 Å, Nb at 2.1 Å, which ranks 0.42 J/m² behind: contact potential −0.48 eV and work of separation 1.71 J/m², with a bare work function of 5.49 eV for NbP and P–P nearest across (its joined cell's furthest atom, of P, moved 1.30 Å; less sure, for a rearranged joined cell)"], "bonding": "shortest distance across 2.09 Å (P–P, the film's atom first); contacts within 1.17 times their covalent radii and 0.7 Å of both atoms' shortest: P–P 3.4 per nm² at 2.09–2.35 Å, P–Nb 11.8 per nm² at 2.35–2.96 Å, Mo–P 3.4 per nm² at 2.64–2.81 Å, Mo–Nb 1.7 per nm² at 3.21 Å", "structure": {"cell_A": [[1.667, 5.938, 0.0], [-10.003, 0.0, 0.0], [0.0, 0.0, 43.2]], "symbols": "P Nb Nb P P Nb Nb P P Nb Nb P P Nb Nb P P Nb Nb P P Nb Nb P P Nb Nb P P Nb Nb P P Nb Nb P P Nb Nb P P Nb Nb P P Nb Nb P P Mo P P Mo P P Mo P P Mo P P Mo P P Mo P P Mo P P Mo P P Mo P P Mo P P Mo P P Mo P P Mo P P Mo P P Mo P P Mo P P Mo P P Mo P P Mo P P Mo P P Mo P P Mo P P Mo P P Mo P", "substrate_atoms": 48, "positions_from_the_learned_potential_A": [[-5.01, 1.77, 6.99], [-6.67, 5.63, 8.19], [-6.67, 2.3, 8.84], [-5.0, 4.17, 9.34], [-5.0, 0.98, 10.23], [-6.67, 4.6, 11.26], [-6.67, 1.41, 12.07], [-5.0, 3.23, 12.59], [-5.0, 0.03, 13.39], [-6.67, 3.66, 14.46], [-6.66, 0.47, 15.26], [-5.0, 2.31, 15.76], [-6.59, 5.02, 16.6], [-6.69, 2.75, 17.58], [-5.0, 5.31, 18.55], [-5.02, 1.29, 18.56], [-1.68, 1.77, 6.99], [-3.33, 5.63, 8.19], [-3.33, 2.3, 8.84], [-1.67, 4.17, 9.34], [-1.67, 0.98, 10.23], [-3.33, 4.6, 11.26], [-3.33, 1.41, 12.07], [-1.67, 3.23, 12.59], [-1.67, 0.03, 13.39], [-3.33, 3.67, 14.46], [-3.34, 0.47, 15.24], [-1.66, 2.28, 15.77], [-3.34, 5.05, 16.6], [-3.28, 2.78, 17.57], [-1.67, 5.46, 18.44], [-1.64, 1.42, 19.05], [-8.35, 1.77, 6.99], [0.0, 5.63, 8.19], [-0.0, 2.3, 8.84], [-8.33, 4.17, 9.34], [-8.34, 0.98, 10.23], [0.0, 4.6, 11.26], [0.0, 1.41, 12.07], [-8.34, 3.23, 12.59], [-8.34, 0.03, 13.39], [-0.0, 3.65, 14.45], [0.0, 0.44, 15.28], [-8.34, 2.29, 15.76], [-0.08, 5.01, 16.56], [0.05, 2.71, 17.65], [-8.37, 5.29, 18.26], [-8.29, 1.17, 18.84], [-5.58, 4.9, 36.21], [-5.55, 0.08, 34.77], [-7.07, 5.45, 34.72], [-4.79, 4.7, 33.0], [-7.83, 0.81, 32.77], [-7.94, 5.67, 31.51], [-6.92, 0.48, 30.47], [-4.29, 4.53, 29.22], [-8.34, 1.01, 28.97], [-5.22, 3.23, 27.36], [-6.58, 5.27, 27.12], [-9.21, 1.22, 25.86], [-5.66, 4.93, 24.81], [-5.56, 0.06, 23.54], [-7.07, 5.45, 23.31], [-4.78, 4.78, 21.47], [-6.98, 3.82, 21.48], [-8.01, 5.75, 20.53], [-1.0, 3.42, 36.21], [0.7, 4.53, 34.77], [-2.48, 3.97, 34.72], [-0.2, 3.22, 33.0], [-1.58, 5.27, 32.77], [-3.36, 4.19, 31.51], [-0.67, 4.93, 30.47], [0.3, 3.04, 29.22], [-2.09, 5.46, 28.97], [-0.63, 1.75, 27.36], [-1.99, 3.79, 27.12], [-2.96, 5.67, 25.86], [-1.07, 3.44, 24.84], [0.71, 4.5, 23.6], [-2.52, 3.93, 23.37], [-0.19, 3.23, 21.65], [-2.38, 2.25, 21.54], [-3.12, 4.0, 19.92], [-6.42, 1.93, 36.21], [-4.72, 3.04, 34.77], [-7.9, 2.48, 34.72], [-5.62, 1.73, 33.0], [-7.0, 3.78, 32.77], [-8.77, 2.7, 31.51], [-6.09, 3.44, 30.47], [-5.12, 1.56, 29.22], [-7.51, 3.98, 28.97], [-6.05, 0.26, 27.36], [-7.41, 2.3, 27.12], [-8.38, 4.19, 25.86], [-6.48, 1.96, 24.82], [-4.7, 3.06, 23.53], [-7.89, 2.49, 23.3], [-5.7, 1.79, 21.73], [-7.83, 0.84, 21.5], [-8.79, 3.13, 19.9], [-1.83, 0.45, 36.21], [-0.13, 1.56, 34.77], [-3.32, 1.0, 34.72], [-1.03, 0.25, 33.0], [-2.41, 2.3, 32.77], [-4.19, 1.22, 31.51], [-1.5, 1.96, 30.47], [-0.54, 0.07, 29.22], [-2.92, 2.49, 28.97], [0.2, 4.72, 27.36], [-2.83, 0.82, 27.12], [-3.79, 2.7, 25.86], [-1.91, 0.48, 24.84], [-0.1, 1.57, 23.58], [-3.37, 0.99, 23.37], [-1.19, 0.24, 21.87], [-1.62, 5.2, 21.6], [-4.14, 1.14, 20.47]], "relaxed_positions_A": [[-5.01, 1.77, 6.99], [-6.67, 5.63, 8.19], [-6.67, 2.3, 8.84], [-5.0, 4.17, 9.34], [-5.0, 0.98, 10.23], [-6.67, 4.6, 11.26], [-6.67, 1.41, 12.07], [-5.0, 3.23, 12.59], [-5.0, 0.03, 13.39], [-6.67, 3.66, 14.47], [-6.66, 0.46, 15.27], [-4.99, 2.3, 15.76], [-6.61, 5.02, 16.62], [-6.68, 2.72, 17.6], [-4.99, 5.31, 18.56], [-5.01, 1.29, 18.59], [-1.68, 1.77, 6.99], [-3.33, 5.63, 8.19], [-3.33, 2.3, 8.84], [-1.67, 4.17, 9.34], [-1.67, 0.98, 10.23], [-3.33, 4.6, 11.26], [-3.33, 1.41, 12.07], [-1.67, 3.23, 12.59], [-1.67, 0.03, 13.39], [-3.32, 3.66, 14.46], [-3.33, 0.46, 15.25], [-1.64, 2.27, 15.78], [-3.33, 5.02, 16.6], [-3.27, 2.74, 17.59], [-1.65, 5.46, 18.43], [-1.66, 1.4, 19.08], [-8.35, 1.77, 6.99], [0.0, 5.63, 8.19], [0.0, 2.3, 8.84], [-8.33, 4.17, 9.34], [-8.34, 0.98, 10.23], [0.0, 4.6, 11.26], [0.0, 1.41, 12.07], [-8.34, 3.23, 12.59], [-8.34, 0.03, 13.39], [0.0, 3.65, 14.45], [0.01, 0.43, 15.27], [-8.34, 2.27, 15.78], [-0.04, 4.99, 16.59], [0.05, 2.66, 17.69], [-8.37, 5.3, 18.35], [-8.28, 1.17, 18.9], [-5.69, 5.04, 36.3], [-5.66, 0.21, 34.85], [-7.18, 5.59, 34.81], [-4.9, 4.84, 33.08], [-7.94, 0.95, 32.85], [-8.05, 5.81, 31.59], [-7.03, 0.61, 30.55], [-4.4, 4.66, 29.3], [-8.45, 1.14, 29.05], [-5.33, 3.37, 27.45], [-6.69, 5.41, 27.2], [-9.32, 1.35, 25.95], [-5.78, 5.06, 24.89], [-5.67, 0.21, 23.61], [-7.16, 5.59, 23.36], [-4.82, 4.95, 21.5], [-7.06, 3.99, 21.49], [-8.14, 5.93, 20.6], [-1.11, 3.55, 36.3], [0.59, 4.67, 34.85], [-2.59, 4.1, 34.81], [-0.31, 3.35, 33.08], [-1.69, 5.4, 32.85], [-3.47, 4.32, 31.59], [-0.78, 5.07, 30.55], [0.19, 3.18, 29.3], [-2.2, 5.6, 29.05], [-0.74, 1.89, 27.45], [-2.1, 3.92, 27.2], [-3.07, 5.81, 25.95], [-1.18, 3.57, 24.92], [0.61, 4.64, 23.66], [-2.62, 4.06, 23.44], [-0.27, 3.34, 21.72], [-2.48, 2.38, 21.59], [-3.14, 4.09, 19.91], [-6.53, 2.07, 36.3], [-4.83, 3.18, 34.85], [-8.01, 2.62, 34.81], [-5.73, 1.87, 33.08], [-7.11, 3.92, 32.85], [-8.89, 2.84, 31.59], [-6.2, 3.58, 30.55], [-5.23, 1.69, 29.3], [-7.62, 4.11, 29.05], [-6.16, 0.4, 27.45], [-7.52, 2.44, 27.2], [-8.49, 4.32, 25.95], [-6.6, 2.1, 24.89], [-4.81, 3.2, 23.62], [-7.99, 2.64, 23.34], [-5.78, 1.95, 21.84], [-7.92, 1.0, 21.51], [-8.9, 3.13, 20.03], [-1.94, 0.58, 36.3], [-0.24, 1.7, 34.85], [-3.43, 1.14, 34.81], [-1.15, 0.38, 33.08], [-2.52, 2.43, 32.85], [-4.3, 1.35, 31.59], [-1.61, 2.1, 30.55], [-0.65, 0.21, 29.3], [-3.03, 2.63, 29.05], [0.09, 4.85, 27.45], [-2.94, 0.95, 27.2], [-3.9, 2.84, 25.95], [-2.01, 0.62, 24.92], [-0.2, 1.69, 23.65], [-3.47, 1.12, 23.43], [-1.31, 0.36, 21.94], [-1.74, 5.32, 21.63], [-4.28, 1.28, 20.55]], "largest_force_eV_per_A": 0.057}, "run_times": ["structure search with the learned potential PET-MAD and D3 (120 atoms): 191 s on 16 vCPUs (AMD EPYC).", "r²SCAN+rVV10 relaxation of a slab in our DFT code, 5 runs (48 to 120 atoms): 57 to 245 s each on 16 vCPUs (AMD EPYC, Intel Xeon).", "r²SCAN+rVV10 single point of a slab in our DFT code, 5 runs (48 to 120 atoms): 46 to 350 s each on 16 vCPUs (AMD EPYC, Intel Xeon)."]}